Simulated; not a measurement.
{"formula": "Cs2CdFe(CN)6", "space_group": "Fm-3m", "property": "effective masses", "method": {"name": "r²SCAN without spin–orbit coupling or phonons, as the bare bands' conductivity masses, averaged over each edge's carriers at 300 K", "program": "The DFT code and BoltzTraP2 26.3.1"}, "notes": ["The distance to the next band is the least at one k-point, among the states within 0.1 eV of the edge.", "Coordinates of k are in the reciprocal axes of the conventional cell.", "The remaining notes are on the crystal's structure and ground state.", "The gap in r²SCAN is typically 20 to 30% too narrow, by our tests."], "caution": "Some of these results are doubtful; see the notes after them.", "structure": {"cell": {"a": 10.711}, "sites": [["Cs", "8c", 0.25, 0.25, 0.25], ["Cd", "4a", 0, 0, 0], ["Fe", "4b", 0.5, 0.5, 0.5], ["C", "24e", 0.325, 0, 0], ["N", "24e", 0.216, 0, 0]], "relaxed_in": "r²SCAN", "starting_structure": "a calculated one from the Materials Project"}, "values": {"electron_mass_mₑ": 3.7, "electron_density_of_states_mass_mₑ": 9.8, "effective_density_of_conduction_states_at_300_K_per_cm3": 7.7e+20, "conduction_bottom_at": "near k = (0.44, 0, 0)", "distance_to_the_next_conduction_band_eV": 0.0, "hole_mass_mₑ": 4.5, "hole_density_of_states_mass_mₑ": 15, "effective_density_of_valence_states_at_300_K_per_cm3": 1.4e+21, "valence_top_at": "X", "distance_to_the_next_valence_band_eV": 0.0}, "ground_state": {"method": "r²SCAN", "program": "dft", "energy_above_hull_meV_per_atom": 12, "magnetic_order": "none"}, "notes_on_the_results": {"notes": ["Two bands meet at the valence top.", "HSE06 puts the conduction bottom at Γ, so the electrons' masses may differ from these."], "on_the_method": {"known_error": "We have no test on bands as narrow as its electrons' and holes', whose masses depend strongly on the functional, and whose real carriers often hop as small polarons."}}, "run_times": {"this_property": ["r²SCAN single point with band energies, 2 runs (16 atoms, 3×3×3 k-mesh): 7 s (bands at 2 k-points) and 10 s (bands at 16 k-points) on 4 vCPUs (AMD EPYC).", "r²SCAN single point with band energies, 4 runs (16 atoms, 3×3×3 k-mesh): from 8 s (bands at 92 k-points) to 15 s (bands at 320 k-points) on 16 vCPUs (AMD EPYC), summing to 45 s.", "BoltzTraP2, band interpolation and Boltzmann transport (16 atoms, 12 bands, 178 irreducible k-points): 6 s on 4 vCPUs (Intel Xeon).", "Together these used 14 vCPU-minutes."]}}